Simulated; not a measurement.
{"formula": "CsRb2Al3F12", "space_group": "R-3m", "property": "electric field gradients and quadrupole couplings", "method": {"name": "r²SCAN", "program": "dft", "known_error": "In our tests on 74 crystals, 83 quadrupole couplings of various elements lay typically 10% from the measured ones, and within 25% four times in five, though small ones can be far off."}, "notes": ["The gradients are for atoms at rest. Vzz is the tensor's principal value of largest size. A coupling is the size of eQVzz/h, for the isotope's tabulated quadrupole moment Q (Stone, IAEA, INDC(NDS)-0833, 2021). A site's number counts its element's sites in the structure's order.", "The remaining notes are on the crystal's structure and ground state.", "The gap of a halide in r²SCAN is typically 25 to 35% too narrow, by our tests."], "values": {"sites": {"Cs": {"Vzz_1e21_V_per_m2": -0.83, "asymmetry": 0.0, "isotope": "133Cs", "quadrupole_coupling_size_MHz": 0.068, "highest_NQR_line_MHz": 0.015}, "Rb": {"Vzz_1e21_V_per_m2": -4.92, "asymmetry": 0.0, "isotope": "87Rb", "quadrupole_coupling_size_MHz": 15.9, "highest_NQR_line_MHz": 7.93}, "Al": {"Vzz_1e21_V_per_m2": -3.46, "asymmetry": 0.07, "Vzz_axis": "towards a neighbouring F", "isotope": "27Al", "quadrupole_coupling_size_MHz": 12.3, "highest_NQR_line_MHz": 3.67}, "F1": {"Vzz_1e21_V_per_m2": 9.71, "asymmetry": 0.34}, "F2": {"Vzz_1e21_V_per_m2": 7.32, "asymmetry": 0.29}}}, "structure": {"cell": {"a": 7.066, "c": 18.936}, "sites": [["Cs", "3a", 0, 0, 0], ["Rb", "6c", 0, 0, 0.3766], ["Al", "9d", 0.5, 0, 0.5], ["F", "18h", 0.1252, 0.8748, 0.1509], ["F", "18h", 0.1361, 0.8639, 0.7434]], "relaxed_in": "r²SCAN", "starting_structure": "a calculated one from the Alexandria database"}, "ground_state": {"method": "r²SCAN", "program": "dft", "energy_above_hull_meV_per_atom": 42, "magnetic_order": "none"}, "notes_on_the_results": {"notes": ["Among the atoms of Al, Vzz lies along 3 different directions.", "By Löwdin's projections, Al's p orbital along the axis of Vzz holds 0.38 electrons, and the two across it 0.36 each on average. These counts move charge from anions to cations, so they compare only between sites with like neighbours, and to about 0.03 electron. In our tests an imbalance of under 0.2 electron followed the gradient poorly."]}, "run_times": {"this_property": ["r²SCAN single point with electric field gradients (18 atoms, 162 k-points): 14 s on 4 vCPUs (Intel Xeon).", "r²SCAN single point (18 atoms, 162 k-points): 27 s on 4 vCPUs (Intel Xeon).", "Together these used 2.7 vCPU-minutes."]}}